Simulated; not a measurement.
{"formula": "BP", "space_group": "P6_3mc", "property": "point defect", "of": {"defect": "C on P's site"}, "method": {"name": "r²SCAN supercell at one k-point, searched from several starting structures in PBEsol, corrected for its size, and set against HSE06's band edges", "program": "VASP 6.6.1, with our DFT code for the band edges and the permittivity, and pydefect 0.10.1 for the correction", "known_error": "Twenty-four acceptors' levels were 0.26 eV from measured ones on average, and mostly too deep; formation energies were 0.5 eV off for Schottky and Frenkel pairs, nearly all in halides, and a like calculation of neutral oxygen vacancies was 0.8 eV off."}, "notes": ["Charges from +1 to −1 were calculated, in a supercell of 72 atoms whose images lie 9.6 Å apart. There, at one mean-value k-point, away from Γ, VASP relaxed six defect structures with PBEsol, and then, with r²SCAN, the best at each charge that the defect held. A relaxation stops, often at its first step in the second functional, once it is predicted to gain under 4 meV more in the first or 8 meV in the second, and that gain is counted. One that runs out of steps may have up to 50 meV left. The size correction (after Kumagai and Oba) uses a static permittivity of 8.6 to 9.1 by axis.", "Only the nearest neighbours are listed, so longer bonds may be left out.", "The remaining notes are on the crystal's structure and ground state.", "A real form can lie above another if it is made at high pressure or temperature. DFT can also misrank two forms, as r²SCAN puts rutile above anatase, and hcp Co above bcc.", "The gap in r²SCAN is typically 20 to 30% too narrow, by our tests."], "values": {"host_band_gap_eV": 1.71, "stable_charges": [0, -1], "transition_levels": [{"charges": "0/-1", "above_valence_band_eV": 0.08, "below_conduction_band_eV": 1.63, "kind": "shallow acceptor"}], "formation_energy_with_fermi_level_at_valence_band_top_eV": {"0": 2.2, "-1": 2.28}, "formation_energy_with_fermi_level_in_mid_gap_eV": 1.42, "growth_for_these_energies": {"favours_the_defect": "most", "chemical_potentials_from_elements_at_0_K_eV": {"C": 0.0, "P": -0.67}, "in_equilibrium_with": ["elemental C", "solid B₆P from the Materials Project"]}}, "structure": {"cell": {"a": 3.191, "c": 5.295}, "sites": [["B", "2b", "1/3", "2/3", 0], ["P", "2b", "1/3", "2/3", 0.3742]], "relaxed_in": "r²SCAN", "starting_structure": "a calculated one from the Materials Project"}, "ground_state": {"method": "r²SCAN", "program": "our DFT code", "energy_above_hull_meV_per_atom": 14, "magnetic_order": "none"}, "notes_on_the_results": {"notes": ["Aligned by the mean electrostatic potential, HSE06's valence-band top lies 0.38 eV below r²SCAN's, and its conduction-band bottom 0.11 eV above r²SCAN's, whose gap is 1.22 eV with the supercell's settings. Unless it is said below, a deep level stays put while those edges move, so its depth changes by that edge's shift.", "The level (0/−1) is shallow: no deeper state of its hole was found by a search that began in PBEsol, and a hydrogen-like model with a calculated band mass of 0.44 free-electron masses binds it by roughly 0.077 eV.", "At a charge of −1, it has 4 B at 1.70 to 1.74 Å, where P had 4 B at 1.96 Å.", "The remaining notes are on the crystal's structure and ground state.", "The crystal lies 14 meV per atom above another structure of this formula, a measured one (COD 9008835) in space group F-43m."]}, "run_times": {"this_property": ["Our DFT code, r²SCAN single point (4 atoms, 245 k-points): 3 s on 4 vCPUs (Intel Xeon 6975P-C).", "Our DFT code, HSE06 single point with band energies (4 atoms, 405 k-points, bands at 1 k-point): 20 s on 16 vCPUs (Intel Xeon).", "Our DFT code, r²SCAN single point with band energies (4 atoms, 486 k-points, bands at 4 k-points): 3 s on 4 vCPUs (Intel Xeon 6975P-C).", "Our DFT code, r²SCAN DFPT Γ-point phonons, permittivity and Born charges with their ground state (4 atoms, 405 k-points, further k-points of its own for the field's response): 23 s on 4 vCPUs (Intel Xeon).", "pydefect, finite-size charge corrections, 5 runs: 2 to 3 s each on 4 vCPUs (AMD EPYC), summing to 13 s.", "Its runs, timed or not, include those on the perfect crystal, and any on an element, but not those behind its hull of competing phases."]}}